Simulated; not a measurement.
{"material": "amorphous B₅₀Y₃₂Al₁₈ oxynitride with 20% N", "nominal_atomic_percent": {"Al": 7.62, "B": 21.15, "N": 11.54, "O": 46.15, "Y": 13.54}, "how_its_cells_were_made": "The learned potential PET-MAD-S 1.6 cooled 6 melts of about 104 atoms (starting temperature 3600 to 3700 K) at 99 to 100 K/ps, with its pressure corrected to DFT's, to 45% of their starting temperature, and then to 300 K in a few ps. VASP, in r²SCAN+rVV10 without spin, then relaxed each glass's atoms and volume at 0 K. Springs kept the hot anions from pairing. So fast a quench leaves more disorder than a real glass has, and the composition may really crystallise or unmix.", "caution": "Some of these results are doubtful; see the notes after them.", "cell": "Number 5 of 6. One cell's values scatter about the glass's.", "atoms_in_the_cell": {"Al": 8, "B": 22, "N": 12, "O": 48, "Y": 14}, "structure": {"method": "A learned potential's quench, last relaxed in r²SCAN+rVV10 by our DFT code.", "cubic_cell_side_angstrom": 10.771, "positions_angstrom": {"Al": [[10.66, 3.6, 2.63], [6.86, 6.66, 4.86], [0.57, 3.66, 7.44], [4.93, 10.29, 4.96], [3.05, 3.82, 2.65], [9.37, 5.53, 8.95], [8.03, 7.8, 7.33], [10.2, 3.08, 10.31]], "B": [[10.03, 0.69, 0.94], [4.38, 5.0, 4.49], [3.14, 9.4, 2.98], [1.07, 9.31, 6.97], [5.23, 5.02, 10.24], [4.5, 6.74, 6.13], [5.68, 8.68, 6.78], [8.5, 2.04, 6.69], [3.05, 5.01, 0.29], [1.07, 10.64, 2.37], [4.87, 1.34, 8.3], [7.92, 10.65, 5.17], [0.9, 5.58, 3.87], [6.68, 10.28, 8.45], [6.86, 5.46, 8.66], [9.66, 9.59, 2.33], [1.9, 9.5, 9.34], [1.06, 2.97, 4.62], [10.05, 8.03, 9.52], [6.51, 1.72, 1.69], [3.22, 1.03, 2.24], [3.26, 1.8, 4.5]], "N": [[6.77, 9.14, 7.6], [4.54, 4.76, 3.1], [2.46, 10.63, 2.72], [9.0, 8.39, 2.4], [7.82, 6.28, 8.34], [3.39, 2.1, 3.11], [8.21, 1.23, 5.54], [0.14, 9.83, 3.05], [5.79, 7.35, 6.19], [6.01, 4.54, 9.09], [1.57, 8.71, 8.18], [1.43, 4.23, 3.67]], "O": [[3.55, 1.02, 0.91], [7.65, 0.11, 9.13], [2.07, 4.46, 7.41], [4.04, 6.33, 4.84], [2.15, 2.18, 5.21], [2.68, 8.22, 2.52], [0.5, 10.58, 6.89], [0.27, 2.16, 3.63], [2.85, 3.8, 0.87], [6.6, 2.32, 2.97], [10.3, 5.12, 7.53], [8.89, 4.06, 9.8], [5.32, 0.08, 8.77], [0.59, 2.89, 9.02], [8.95, 9.74, 5.14], [9.17, 4.32, 3.18], [0.38, 5.94, 5.12], [5.72, 2.08, 7.52], [9.65, 1.4, 10.58], [6.49, 7.12, 3.23], [4.56, 4.09, 5.52], [6.17, 0.41, 1.48], [6.68, 10.31, 4.61], [5.67, 5.45, 0.65], [9.18, 1.72, 7.82], [9.11, 10.74, 1.63], [7.02, 4.88, 4.66], [1.49, 0.07, 9.43], [9.45, 8.41, 8.3], [3.76, 6.42, 7.2], [5.48, 8.48, 0.99], [2.68, 6.18, 0.8], [10.34, 6.71, 9.84], [6.82, 2.61, 0.66], [0.11, 3.14, 5.78], [10.4, 8.99, 10.4], [8.46, 7.04, 5.67], [4.33, 1.17, 5.13], [0.97, 8.5, 5.85], [3.75, 1.94, 8.8], [0.24, 3.44, 0.96], [4.62, 9.47, 6.44], [4.42, 9.41, 3.53], [0.65, 6.47, 2.86], [3.86, 4.95, 9.9], [0.62, 0.67, 1.26], [7.94, 3.32, 6.67], [2.59, 8.99, 10.44]], "Y": [[4.09, 4.06, 7.68], [7.39, 2.43, 9.28], [4.56, 10.05, 0.04], [1.56, 6.64, 7.07], [9.15, 4.75, 5.44], [6.9, 4.48, 2.35], [10.06, 10.65, 8.77], [1.08, 7.71, 1.04], [6.94, 9.22, 2.42], [10.53, 0.56, 5.01], [2.13, 1.93, 10.35], [10.18, 7.93, 4.29], [6.28, 2.64, 5.14], [4.49, 6.94, 2.24]]}}, "density": {"method": "The volume that VASP's r²SCAN+rVV10 gave after the learned potential's quench.", "known_error": "It was 4% from the measured density (root mean square) in 45 oxide glasses and dense films.", "g_per_cm3": 3.5}, "thermal_conductivity": {"method": "Calculated by the harmonic theory of Allen and Feldman, in r²SCAN+rVV10 without spin, by our plane-wave PAW DFT code. That relaxed the cell's atoms again at its volume, to 0.003 eV/Å, and found its force constants by perturbation theory, at 500 eV and Γ. They were interpolated to 4×4×4 wavevectors, with the long-ranged forces of the Born charges. A mode's diffusivity sums its couplings to the others by the heat flux, and we gave that sum's delta function a Gaussian's standard deviation of 1.5 meV, which is four spacings of the lower half of the modes. The modes have Bose–Einstein statistics, and the structure is frozen at every temperature. Anharmonicity, the long free paths of sound waves, any electrons' heat and a film's interfaces are left out.", "known_error": "It usually reads low, and it failed its check on films. For about 55 bulk oxide glasses at room temperature, it gave a median 0.8 of the measured value, and 0.65 to 1.1 for eight in ten. About a quarter of those were measured as diffusivities, which we multiplied by our own heat capacities. For 19 oxide and nitride films the median was 0.8 too, but that range was 0.5 to 1.6, and it predicted the changes between one laboratory's films no better than assuming none. In–Zn and In–Ga–Zn oxides read 0.45 to 0.75, and no oxide of Hf or Zr could be checked. Other temperatures are nearly unchecked, and the cold values can be much lower still, as Si₃N₄'s was at 100 K.", "at_300_k_w_per_m_k": 0.687, "along_x_y_and_z_at_300_k_w_per_m_k": [0.663, 0.725, 0.671], "by_temperature_w_per_m_k": {"100 K": 0.382, "150 K": 0.51, "200 K": 0.591, "250 K": 0.646, "300 K": 0.687, "400 K": 0.742, "500 K": 0.777, "600 K": 0.802}}, "dielectric_response": {"method": "Perturbation theory in r²SCAN+rVV10 by our DFT code, on a shifted 2×2×2 mesh, with the ions' part from the harmonic modes at Γ. One soft mode can dominate that part in a cell.", "known_error": "These weren't themselves checked against measurements. In 356 oxide cells both constants were a median 2% above those of a method in VASP, whose static constant erred by about 25% against measured oxides. That one was 1.6 to 1.8 times too high for five of nine films with much La or Zr, and only 0.4 to 0.6 of the four highest measured constants, those of Nb₂O₅, SrTa₂O₆, LaLuO₃ and a bismuth borate.", "electronic_dielectric_constant": 3.21, "static_dielectric_constant": 10.2, "mean_born_charges_e": {"Al": 2.71, "B": 2.08, "N": -2.16, "O": -1.94, "Y": 3.69}}, "notes_on_the_results": {"caution": ["In this cell, as last relaxed in r²SCAN+rVV10 by our DFT code, boron has only two neighbours within 2 Å at 1 of 22 sites. The learned potential's fast quench often leaves such atoms, which a real glass needn't have. In r²SCAN+rVV10, cells with them typically have a harmonic mode at 1,800 to 2,100 cm⁻¹, which cells without them lack."]}, "run_times": ["r²SCAN+rVV10 relaxation, perturbation theory with a field and Allen–Feldman sums in our DFT code (104 atoms): 450 s on 16 vCPUs (AMD EPYC)."]}